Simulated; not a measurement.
{"formula": "LaPdAl2Ge", "space_group": "I4mm", "property": "optical response and colour of a metal", "method": {"name": "r²SCAN", "program": "dft", "known_error": "In our tests on 21 metals, its reflectance near 633 nm missed the measured one by 4 percentage points in the median, but by 19 to 28 in copper, TiN and AuAl₂, and in an earlier test by 38 in VN."}, "notes": ["The spectrum is that of independent particles, without local fields or spin–orbit coupling. The free electrons' damping isn't calculated, but taken as 0.1 eV. The transitions between bands are smeared by 0.1 eV, and their lifetimes, which would smooth peaks and dips, are left out.", "A reflectance is a flat surface's at normal incidence, and the colour is that of its mirror reflection in daylight. They and ε are means over polarisations. The film is free-standing and has that mean ε, and the sunlight is AM1.5G. The sphere is far smaller than the wavelength, and a value for a range is a mean over photon energy.", "r²SCAN misplaces the f levels of La, so the transitions from or to them are unreliable.", "The lowest plasmon is taken as the first energy at which ε₁ rises through zero with an ε₂ under 2, or under 5 if that zero is sharp. The strongest peak of energy loss can lie far higher. Over 8 eV ε₁ often grazes zero, so the plasmon can be many eV wide, and another zero could have counted. Its energy hasn't been tested against measurement."], "structure": {"cell": {"a": 4.277, "c": 10.934}, "sites": [["La", "2a", 0, 0, 0], ["Pd", "2a", 0, 0, 0.3498], ["Al", "4b", 0, 0.5, 0.2389], ["Ge", "2a", 0, 0, 0.5805]], "relaxed_in": "r²SCAN", "starting_structure": "a guess, made by putting other elements into another crystal's structure, and relaxing or resizing it with learned potentials"}, "values": {"unscreened_plasma_energy_of_free_electrons_eV": 3.73, "least_unscreened_plasma_energy_over_polarisations_eV": 3.35, "polarisation_of_plasmon_and_onset": "across c", "lowest_plasmon_eV": 14.27, "interband_onset_eV": null, "reflectance_percent": {"450 nm": 53, "550 nm": 54, "633 nm": 55, "650 nm": 55}, "permittivity_at_633_nm": {"ε1": 3.0, "ε2": 25}, "interband_ε2": {"0.5 eV": 29, "0.75 eV": 34, "1 eV": 30, "1.25 eV": 27, "1.5 eV": 21, "2 eV": 24, "3 eV": 15, "5 eV": 8.8}, "colour_CIELAB": {"L*": 79, "a*": 0, "b*": 1, "C*": 1}, "sunlight_absorbed_by_an_opaque_piece_percent": 45, "daylight_through_a_10_nm_film_percent": 20, "width_of_hyperbolic_range_eV": 0.0, "absorption_of_a_small_sphere_in_water_um2_per_um3": {"400 to 700 nm": 13, "700 to 1350 nm": 4.8}, "mean_interband_ε2_from_800_to_2500_nm": 29}, "ground_state": {"method": "r²SCAN", "program": "dft", "energy_above_hull_meV_per_atom": 0, "magnetic_order": "none"}, "notes_on_the_results": {"notes": ["The free electrons' plasma energy is 3.73 eV (3.9 across c and 3.3 along c). The plasmon is given for light polarised across c, where the crystal conducts best. That polarisation's ε₁ first rises through zero at 0.60 eV, but with an ε₂ of 48 that is too damped to count as a plasmon. The lowest zero that is sharp, or has little loss, is the plasmon at 14.27 eV.", "Up to 8 eV, the mean ε₂ of the transitions between bands has local peaks of 35 at 0.8 eV and 26 at 1.8 eV. For light polarised across c, the ε₂ of the transitions between bands is already over 1 at 0.3 eV, the lowest energy that is looked at, so no onset is given. A clear window, in which it stays under 1 just above the plasmon, is looked for only where the plasmon lies under 5 eV.", "The absorption of a small sphere of it in water has no strong, clear peak between 0.5 and 5 eV, but rises to 60 μm² per μm³ by 5 eV. The sphere's plasmon needs ε₁ near −3.5 and a small ε₂.", "From 0.80 eV to 1.36 eV, ε₁ is negative for one polarisation and positive for another, and that is the widest of several such stretches. But to count as hyperbolic it has to be larger in size than ε₂ in both, and no such range is 0.05 eV wide. Within that stretch it comes nearest at 1.20 eV, where ε is −4.5 + 28i across c and 21 + 31i along c."]}, "run_times": {"this_property": ["r²SCAN single point with independent-particle optics (5 atoms, 576 k-points, 47 empty bands): 4.3 min on 4 vCPUs (AMD EPYC)."]}}